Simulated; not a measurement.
{"formula": "Ni2Pd8Zn", "space_group": "C2/m", "property": "Bader charges", "method": {"name": "r²SCAN, with Bader's analysis of the density", "program": "our DFT code", "known_error": "In our tests on over 100 crystals, our DFT code's and VASP's mean charges of an element differed by 0.01 e in the median, and by about 0.3 e at most, in perchlorates, where our DFT code's match a calculation with all the electrons."}, "notes": ["A Bader charge is not an oxidation state: in a salt it's usually smaller, and in an alloy it also counts how the atoms share the space.", "Our own script averages the atoms' charges, and gives any maximum of the density on a bond between two like atoms of a non-metal or metalloid to those atoms.", "Electrons between the atoms, as in an electride, count as an atom's unless the density has a maximum there.", "The remaining notes are on the crystal's structure and ground state.", "r²SCAN can give a metal moments that are too large, or that the real one lacks, and can choose the wrong order."], "values": {"mean_charges_e": {"Ni": 0.38, "Pd": -0.17, "Zn": 0.56}, "mean_basin_volumes_Å3": {"Ni": 11.0, "Pd": 15.3, "Zn": 11.2}}, "structure": {"cell": {"a": 13.724, "b": 3.897, "c": 6.072, "beta": 106.28}, "sites": [["Ni", "4i", 0.2735, 0, 0.3604], ["Pd", "4i", 0.0973, 0, 0.4608], ["Pd", "4i", 0.1806, 0, 0.921], ["Pd", "4i", 0.3559, 0, 0.7995], ["Pd", "4i", 0.4551, 0, 0.2674], ["Zn", "2a", 0, 0, 0]], "relaxed_in": "r²SCAN", "starting_structure": "a calculated one from the Alexandria database"}, "ground_state": {"method": "r²SCAN", "program": "our DFT code", "energy_above_hull_meV_per_atom": 26, "magnetic_order": "ferromagnetic"}, "run_times": {"this_property": ["Our DFT code, r²SCAN single point with Bader charges (11 atoms, 640 k-points, spin-polarised): 1.7 min on 16 vCPUs (AMD EPYC)."]}}